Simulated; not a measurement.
{"formula": "CuInO2", "space_group": "P6_3/mmc", "property": "point defect", "of": {"defect": "interstitial H"}, "method": {"name": "HSE06 supercell at one k-point, with the atoms held where r²SCAN left them after a search in PBEsol, and corrected for its size", "program": "VASP 6.6.1, with our DFT code for the band gap and the permittivities, and pydefect 0.10.1 for the correction"}, "notes": ["Charges from +1 to −1 were calculated, in a supercell of 72 atoms whose images lie 9.9 Å apart. There, at one mean-value k-point, away from Γ, VASP relaxed twelve defect structures with PBEsol, and then, with r²SCAN, the best at each charge that the defect held. A relaxation stops, often at its first step in the second functional, once it is predicted to gain under 4 meV more in the first or 8 meV in the second, and that gain is counted. One that runs out of steps may have up to 50 meV left. The size correction (after Kumagai and Oba) uses a static permittivity of 6.7 to 9.0 by axis.", "Only its likeliest places were calculated, so a lower one may have been missed. Only the nearest neighbours are listed, so longer bonds may be left out.", "The remaining notes are on the crystal's structure and ground state.", "r²SCAN binds monovalent Cu in oxides too weakly against divalent Cu and the metal, by about 0.1 eV for each Cu atom in our test against measurement. So it makes Cu₂O unstable against CuO and Cu, though the real one is stable.", "r²SCAN puts Cu's and Ag's filled d levels too high, so such a compound's gap is typically 0.8 to 1.5 eV too narrow, and can close."], "caution": "Some of these results are doubtful; see the notes after them.", "structure": {"cell": {"a": 3.307, "c": 11.545}, "sites": [["Cu", "2c", "1/3", "2/3", 0.25], ["In", "2a", 0, 0, 0], ["O", "4f", "1/3", "2/3", 0.0916]], "relaxed_in": "r²SCAN", "starting_structure": "a calculated one from the Open Quantum Materials Database"}, "values": {"host_band_gap_eV": 1.68, "stable_charges": [1, 0], "transition_levels": [{"charges": "+1/0", "above_valence_band_eV": 0.69, "below_conduction_band_eV": 0.99}]}, "ground_state": {"method": "r²SCAN", "program": "our DFT code", "energy_above_hull_meV_per_atom": 21, "magnetic_order": "none"}, "notes_on_the_results": {"notes": ["VASP then ran HSE06 on two of the defect's structures and on the perfect cell, with the atoms held. Those are the states that were stable in r²SCAN or might become so, and the hybrid hasn't tested any other charge. The valence-band top is the perfect cell's highest level, moved by r²SCAN's step from its k-point to the true top, and the gap of 1.7 eV is HSE06's by our DFT code.", "As the Fermi level rises through the gap, the defect's charge goes from +1 to 0. (+1/0) lies 0.69 eV above the valence-band top and 0.99 eV below the conduction-band bottom. No negative state was found to be stable in the gap.", "Counting from the valence-band top, the study from r²SCAN's energies, in the same gap, has (+1/0) at 1.11 eV.", "At a charge of +1, it has 3 Cu at 1.73 Å. At a charge of 0, with one unpaired electron and 68% of the atoms' spin on three Cu, it has 3 Cu at 1.73 Å.", "Not every starting structure settled in the search for a distortion that traps an electron at a charge of +1, so a lower state at a charge of 0 may have been missed."], "on_the_method": {"known_error": "This sort of defect wasn't checked systematically, but donors' levels deeper than 0.1 eV were 0.3 eV from measured ones on average, and anion vacancies' 0.5 eV."}}, "run_times": {"this_property": ["Our DFT code, r²SCAN single point (8 atoms, 98 k-points): 5 s on 4 vCPUs (AMD EPYC).", "Our DFT code, HSE06 single point with band energies (8 atoms, 192 k-points, bands at 2 k-points): 37 s on 16 vCPUs (AMD EPYC).", "Our DFT code, r²SCAN single point with band energies (8 atoms, 243 k-points, bands at 4 k-points): 5 s on 4 vCPUs (AMD EPYC).", "Our DFT code, r²SCAN DFPT Γ-point phonons, permittivity and Born charges with their ground state (8 atoms, 300 k-points, further k-points of its own for the field's response): 36 s on 16 vCPUs (AMD EPYC).", "pydefect, finite-size charge corrections, 14 runs: 2 to 3 s each on 4 vCPUs, summing to 29 s.", "Its runs, timed or not, include those on the perfect crystal, and the semilocal search for the defect's structures."]}}